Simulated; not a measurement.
{"formula": "Ge3As2P", "space_group": "C2/m", "property": "electric field gradients and quadrupole couplings", "method": {"name": "r²SCAN+rVV10", "program": "dft", "known_error": "In our tests on 74 crystals, 83 quadrupole couplings of various elements lay typically 10% from the measured ones, and within 25% four times in five, though small ones can be far off."}, "notes": ["The gradients are for atoms at rest. Vzz is the tensor's principal value of largest size. A coupling is the size of eQVzz/h, for the isotope's tabulated quadrupole moment Q (Stone, IAEA, INDC(NDS)-0833, 2021). A site's number counts its element's sites in the structure's order."], "caution": "The crystal's structure or ground state is in some doubt; see the notes after the results.", "structure": {"cell": {"a": 15.849, "b": 3.729, "c": 9.532, "beta": 103.24}, "sites": [["Ge", "4i", 0.0681, 0, 0.0917], ["Ge", "4i", 0.2554, 0, 0.7089], ["Ge", "4i", 0.3701, 0, 0.5746], ["As", "4i", 0.0331, 0, 0.3329], ["As", "4i", 0.3419, 0, 0.9564], ["P", "4i", 0.339, 0, 0.3229]], "relaxed_in": "r²SCAN+rVV10", "starting_structure": "a calculated one from the Open Quantum Materials Database"}, "values": {"sites": {"Ge1": {"Vzz_1e21_V_per_m2": -3.38, "asymmetry": 0.39, "isotope": "73Ge", "quadrupole_coupling_size_MHz": 16.0, "highest_NQR_line_MHz": 2.64}, "Ge2": {"Vzz_1e21_V_per_m2": -2.18, "asymmetry": 0.17, "isotope": "73Ge", "quadrupole_coupling_size_MHz": 10.3, "highest_NQR_line_MHz": 1.72}, "Ge3": {"Vzz_1e21_V_per_m2": -2.46, "asymmetry": 0.17, "isotope": "73Ge", "quadrupole_coupling_size_MHz": 11.7, "highest_NQR_line_MHz": 1.94}, "As1": {"Vzz_1e21_V_per_m2": -8.03, "asymmetry": 0.3, "Vzz_axis": "at 54° to its shortest bond (to Ge)", "isotope": "75As", "quadrupole_coupling_size_MHz": 60.4, "highest_NQR_line_MHz": 30.6}, "As2": {"Vzz_1e21_V_per_m2": -6.58, "asymmetry": 0.0, "Vzz_axis": "at 55° to its shortest bond (to Ge)", "isotope": "75As", "quadrupole_coupling_size_MHz": 49.5, "highest_NQR_line_MHz": 24.7}, "P": {"Vzz_1e21_V_per_m2": -5.84, "asymmetry": 0.07}}}, "ground_state": {"method": "r²SCAN+rVV10", "program": "dft", "energy_above_hull_meV_per_atom": 1, "magnetic_order": "none"}, "notes_on_the_results": {"notes": ["By Löwdin's projections, As1's p orbital along the axis of Vzz holds 1.26 electrons, and the two across it 1.06 each on average; As2's p orbital along the axis of Vzz holds 1.26 electrons, and the two across it 1.06 each on average. These counts move charge from anions to cations, so they compare only between sites with like neighbours, and to about 0.03 electron. In our tests such counts followed large changes of a gradient, but not always those of about 10%.", "The remaining notes are on the crystal's structure and ground state.", "At its size, the gap in r²SCAN+rVV10 is typically 20 to 40% too narrow, by our tests, and can be under half the real one."]}, "run_times": {"this_property": ["r²SCAN+rVV10 single point with electric field gradients (12 atoms, 144 k-points): 11 s on 16 vCPUs (AMD EPYC).", "r²SCAN+rVV10 single point (12 atoms, 144 k-points): 12 s on 16 vCPUs (AMD EPYC).", "Together these used 6.1 vCPU-minutes."]}}